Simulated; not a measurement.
{"material": "amorphous As₄₇Se₅₃", "family": "infrared chalcogenide glasses", "design": {"base": "As", "second": "Se", "second_percent": 53, "third": null, "third_percent": 0, "fourth": null, "fourth_percent": 0}, "nominal_atomic_percent": {"As": 47.0, "Se": 53.0}, "method": "One cell of this glass, which learned potentials quenched from the melt and DFT then relaxed. One cell's values scatter about the glass's. The melts were cooled under a load, which was chosen to bring six trial glasses near their measured densities. So fast a quench leaves more disorder than a real glass has, and the composition may really crystallise or unmix. VASP then calculated the cells in r²SCAN+rVV10 at one k-point, without spin. A cell counts as relaxed if no force is over 0.15 eV/Å. A learned potential proposes how the ions follow a strain or a field, and directions in which it slides are pinned. That can leave one cell's modulus a fifth too high. The moduli are Voigt's averages, an upper bound. Neighbours are counted within 0.4 Å of the sum of their covalent radii but not across four-membered rings, and their means are over the atoms. The mean bond length averages each kind of bond's median. The formation energy is from the elements' crystals and molecules, whose runs had their own cutoff and k-meshes, with no correction. The electrons' responses are plain r²SCAN's. The spectrum is of independent electrons on a finer mesh, with the empty bands raised by HSE06's shift. Tauc's line is fitted where α is 100,000 to 400,000 per cm. The index is at 1550 nm, from that spectrum alone. The index leaves out the defects' absorption, below the Tauc gap or under 0.25 eV in r²SCAN. A nearly gapless cell's index can be a fifth from the others'.", "check_against_measurements": {"summary": "Against measurements on chalcogenide films and glasses, this method's mean error, and its root-mean-square error in a change, were: density 3% low and 4% (32 cases, and 1 with no value); Young's modulus 14% low and 20% (32 cases); index 7% high and 11% (18 cases); dielectric constant κ 4% high and 24% (8 cases, and 2 with no value); Tauc gap 22% low and 29% (27 cases). Over amorphous materials of all sorts, they were 1% high and 2% for 50 bond lengths, and 1% high and 13% for 53 coordination numbers. Between like materials the Tauc gap did no better than predicting no change. There were too few cases to judge dielectric constant κ. No formation energy or thermal conductivity was compared.", "properties": {"density": {"bar": "met", "least_change_taken_as_resolved": "10%"}, "Young's modulus": {"bar": "missed, with an error in a change of 20%, against a bar of 13% and 44% for predicting no change", "least_change_taken_as_resolved": "22%"}, "refractive index": {"bar": "missed, with an error in a change of 11%, against a bar of 3.5% and 22% for predicting no change", "least_change_taken_as_resolved": "13%"}, "mean bond length": {"bar": "missed, with an error in a change of 2.7% among films, against a bar of 2% and 22% for predicting no change", "least_change_taken_as_resolved": "4%"}, "mean coordination number": {"bar": "missed, with an error in a change of 13% (15% among films), against a bar of 10% and 69% for predicting no change", "least_change_taken_as_resolved": "17%"}}, "failed": {"Tauc gap, between like materials": "an error in a change of 29%, against a bar of 9% and 24% for predicting no change"}}, "atoms_in_the_cell": {"As": 48, "Se": 54}, "density_g_per_cm3": 4.418, "youngs_modulus_gpa": 13.41, "mean_coordination": 2.471, "mean_bond_length_angstrom": 2.433, "formation_energy_ev_per_atom": -0.035, "bulk_modulus_gpa": 11.973, "shear_modulus_gpa": 5.106, "failures": [], "structure_from_the_learned_potential": {"cubic_cell_side_angstrom": 14.256, "positions_angstrom": {"As": [[6.508, 1.252, 1.676], [5.754, 7.652, 1.442], [9.183, 4.793, 12.991], [11.842, 8.869, 3.44], [6.13, 6.588, 11.953], [0.996, 13.889, 1.604], [9.442, 13.341, 12.294], [13.386, 11.879, 3.924], [7.958, 5.569, 8.451], [3.102, 4.259, 11.226], [10.333, 3.283, 4.145], [2.061, 7.022, 4.851], [9.367, 7.397, 7.53], [6.825, 11.293, 5.26], [11.767, 8.397, 9.149], [12.728, 12.508, 14.029], [4.692, 7.252, 9.955], [11.012, 4.123, 8.981], [12.371, 11.509, 10.034], [5.754, 13.549, 9.199], [8.782, 9.348, 0.094], [5.765, 0.406, 5.199], [2.915, 0.819, 10.264], [8.971, 3.284, 0.719], [0.395, 4.403, 13.574], [12.001, 7.189, 12.517], [8.033, 0.506, 6.288], [6.669, 7.629, 5.67], [2.872, 0.808, 2.759], [9.005, 6.896, 5.113], [11.928, 0.264, 2.947], [12.227, 5.526, 2.065], [12.603, 13.813, 5.287], [12.211, 2.019, 8.398], [3.885, 9.71, 13.516], [11.252, 1.991, 11.838], [4.369, 9.519, 7.444], [0.821, 10.132, 1.593], [0.529, 13.7, 8.758], [6.545, 11.327, 12.142], [2.141, 10.249, 6.612], [3.187, 3.647, 4.726], [2.716, 7.051, 7.24], [2.019, 4.783, 7.892], [14.165, 5.178, 9.168], [1.144, 0.709, 13.564], [2.523, 11.942, 1.643], [1.948, 13.898, 6.761]], "Se": [[11.017, 0.543, 9.892], [10.378, 7.215, 10.769], [10.532, 10.448, 8.904], [6.136, 2.346, 3.797], [6.596, 3.308, 0.441], [3.981, 5.843, 4.008], [0.294, 5.794, 1.32], [6.172, 12.915, 3.603], [4.314, 0.708, 0.841], [12.527, 5.262, 7.422], [13.375, 9.424, 10.703], [13.852, 2.314, 0.25], [14.11, 2.773, 9.708], [5.511, 4.369, 11.198], [7.465, 12.027, 10.032], [2.757, 3.916, 13.607], [2.24, 8.497, 0.578], [13.958, 10.456, 13.763], [5.019, 11.804, 6.767], [10.546, 0.647, 13.734], [13.829, 13.739, 12.231], [4.159, 9.599, 9.884], [11.032, 8.381, 0.122], [6.206, 5.548, 6.793], [10.896, 11.465, 12.814], [7.593, 12.851, 13.734], [2.404, 12.743, 9.97], [0.312, 0.937, 5.465], [12.887, 9.984, 5.299], [5.617, 10.016, 0.946], [3.312, 1.33, 7.848], [5.12, 0.604, 11.167], [9.129, 4.761, 2.644], [8.024, 7.213, 0.862], [9.051, 2.952, 11.413], [7.212, 1.054, 8.487], [9.224, 3.771, 7.459], [1.064, 4.211, 5.771], [2.875, 9.309, 4.485], [7.495, 8.886, 7.584], [8.093, 9.463, 12.016], [9.504, 9.015, 4.158], [2.065, 3.068, 2.686], [8.66, 12.46, 6.318], [0.858, 8.475, 7.633], [11.586, 4.881, 13.157], [2.581, 6.61, 10.939], [13.617, 11.836, 7.933], [12.565, 6.719, 4.168], [11.268, 12.182, 2.781], [4.632, 6.638, 13.818], [3.084, 11.948, 13.589], [12.569, 3.418, 3.224], [9.696, 1.074, 3.364]]}}, "structure_relaxed_by_dft": {"cubic_cell_side_angstrom": 14.35, "positions_angstrom": {"As": [[6.468, 1.251, 1.708], [5.729, 7.737, 1.332], [9.113, 4.782, 13.184], [11.947, 8.916, 3.503], [6.21, 6.609, 11.908], [0.973, 13.968, 1.617], [9.512, 13.521, 12.432], [13.485, 11.973, 3.871], [7.988, 5.475, 8.487], [3.137, 4.281, 11.179], [10.497, 3.457, 4.152], [2.068, 7.135, 4.766], [9.414, 7.365, 7.693], [7.014, 11.384, 5.447], [11.79, 8.361, 9.265], [12.821, 12.562, 14.099], [4.819, 7.285, 9.907], [11.104, 4.066, 9.014], [12.467, 11.523, 10.081], [5.787, 13.76, 9.314], [8.76, 9.462, 0.033], [5.926, 0.324, 5.302], [2.835, 0.737, 10.397], [8.892, 3.303, 0.838], [0.338, 4.389, 13.536], [11.977, 7.215, 12.683], [8.171, 0.557, 6.469], [6.791, 7.541, 5.675], [2.837, 0.82, 2.77], [9.209, 6.911, 5.237], [12.002, 0.346, 3.065], [12.282, 5.691, 2.022], [12.759, 13.853, 5.345], [12.378, 1.992, 8.53], [3.861, 9.779, 13.549], [11.228, 2.102, 11.961], [4.503, 9.644, 7.454], [0.854, 10.199, 1.67], [0.57, 13.663, 8.786], [6.596, 11.475, 12.221], [2.235, 10.335, 6.673], [3.061, 3.674, 4.691], [2.731, 7.094, 7.156], [1.959, 4.829, 7.752], [14.271, 5.25, 9.127], [1.163, 0.671, 13.661], [2.554, 12.039, 1.601], [1.996, 14.013, 6.798]], "Se": [[11.166, 0.572, 10.053], [10.406, 7.143, 10.899], [10.609, 10.437, 8.971], [6.097, 2.28, 3.863], [6.513, 3.364, 0.581], [3.994, 5.841, 4.026], [0.252, 5.825, 1.19], [6.509, 12.97, 3.718], [4.293, 0.619, 0.865], [12.561, 5.229, 7.443], [13.388, 9.42, 10.832], [13.929, 2.296, 0.171], [14.176, 2.903, 9.903], [5.56, 4.362, 11.235], [7.54, 12.243, 10.148], [2.714, 3.988, 13.573], [2.279, 8.576, 0.61], [13.988, 10.435, 13.953], [5.09, 11.913, 6.828], [10.71, 0.676, 13.865], [14.029, 13.715, 12.31], [4.34, 9.653, 9.9], [11.047, 8.572, 0.076], [6.296, 5.441, 6.745], [10.965, 11.588, 12.867], [7.66, 12.953, 13.857], [2.446, 12.737, 10.017], [0.329, 0.958, 5.533], [12.996, 10.101, 5.301], [5.674, 10.118, 0.825], [3.308, 1.316, 7.987], [5.046, 0.627, 11.301], [9.131, 4.845, 2.695], [8.039, 7.336, 0.88], [8.982, 2.941, 11.584], [7.268, 1.176, 8.628], [9.312, 3.73, 7.479], [0.917, 4.312, 5.65], [2.943, 9.413, 4.507], [7.481, 8.803, 7.634], [8.146, 9.581, 12.044], [9.64, 9.075, 4.359], [2.057, 3.077, 2.59], [8.786, 12.599, 6.57], [0.97, 8.609, 7.733], [11.503, 4.91, 13.4], [2.656, 6.623, 10.807], [13.757, 11.787, 7.965], [12.703, 6.783, 4.205], [11.325, 12.395, 2.786], [4.69, 6.7, 13.763], [2.979, 11.98, 13.609], [12.593, 3.482, 2.921], [9.807, 1.19, 3.616]]}}, "run_times": ["melt and quench on a learned NEP in LAMMPS, and an anneal on PET-MAD-S 1.6, 6 runs (98 to 102 atoms): 699 to 1,343 s each on 4 vCPUs (AMD EPYC, Intel Xeon).", "r²SCAN+rVV10 relaxation in VASP, 6 runs (98 to 102 atoms): 625 to 914 s each on 16 vCPUs (AMD EPYC, Intel Xeon).", "r²SCAN response to a field in VASP, 4 runs (98 to 102 atoms): 1,065 to 1,779 s each on 16 vCPUs (AMD EPYC, Intel Xeon).", "r²SCAN+rVV10 force constants in VASP, 4 runs (98 to 102 atoms): 441 to 704 s each on 16 vCPUs (AMD EPYC).", "r²SCAN+rVV10 elastic constants in VASP, 6 runs (98 to 102 atoms): 592 to 1,325 s each on 16 vCPUs (AMD EPYC, Intel Xeon).", "HSE06 levels in VASP, 4 runs (98 to 102 atoms): 174 to 189 s each on 16 vCPUs (AMD EPYC, Intel Xeon).", "r²SCAN optical spectrum in VASP, 4 runs (98 to 102 atoms): 357 to 457 s each on 16 vCPUs (Intel Xeon)."]}